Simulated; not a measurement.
{"formula": "Sr4MgFe2O6S2", "space_group": "P-4m2", "property": "electric field gradients and quadrupole couplings", "method": {"name": "r²SCAN", "program": "dft", "known_error": "In our tests on 74 crystals, none a known magnet or with a U, 83 quadrupole couplings lay typically 10% from the measured ones, but small ones can be far off, and in four salts with nearly degenerate d orbitals Fe's Mössbauer splittings were mostly 1.6 to 3 times too large."}, "notes": ["The gradients are for atoms at rest. Vzz is the tensor's principal value of largest size. A coupling is the size of eQVzz/h, for the isotope's tabulated quadrupole moment Q (Stone, IAEA, INDC(NDS)-0833, 2021). A site's number counts its element's sites in the structure's order.", "The gradients are those of the magnetic state, whose order, uneven filling of the orbitals or slight distortion can give a site a gradient or an asymmetry that the structure's symmetry forbids. Where it makes a site's atoms differ, the largest is given. An NQR line leaves out the hyperfine field of that order, which would split it.", "The remaining notes are on the crystal's structure and ground state.", "r²SCAN can choose the wrong magnetic order, or give one to a crystal that really has none."], "caution": "Some of these results are doubtful; see the notes after them.", "structure": {"cell": {"a": 3.877, "c": 16.111}, "sites": [["Sr", "2g", 0, 0.5, 0.192], ["Sr", "2g", 0, 0.5, 0.4141], ["Mg", "1a", 0, 0, 0], ["Fe", "2g", 0, 0.5, 0.6849], ["O", "2e", 0, 0, 0.2932], ["O", "2f", 0.5, 0.5, 0.2942], ["O", "2g", 0, 0.5, 0.567], ["S", "2g", 0, 0.5, 0.9037]], "relaxed_in": "r²SCAN", "starting_structure": "a calculated one from the Materials Project"}, "values": {"sites": {"Sr1": {"Vzz_1e21_V_per_m2": 0.63, "asymmetry": 0.44, "isotope": "87Sr", "quadrupole_coupling_size_MHz": 4.63, "highest_NQR_line_MHz": 0.759}, "Sr2": {"Vzz_1e21_V_per_m2": -4.83, "asymmetry": 0.06, "isotope": "87Sr", "quadrupole_coupling_size_MHz": 35.6, "highest_NQR_line_MHz": 5.93}, "Mg": {"Vzz_1e21_V_per_m2": -0.44, "asymmetry": 0.0, "Vzz_axis": "along c", "isotope": "25Mg", "quadrupole_coupling_size_MHz": 2.14, "highest_NQR_line_MHz": 0.642}, "Fe": {"Vzz_1e21_V_per_m2": 3.64, "asymmetry": 0.08}, "O1": {"Vzz_1e21_V_per_m2": 5.36, "asymmetry": 0.87, "isotope": "17O", "quadrupole_coupling_size_MHz": 3.32, "highest_NQR_line_MHz": 0.898}, "O2": {"Vzz_1e21_V_per_m2": 5.33, "asymmetry": 0.82, "isotope": "17O", "quadrupole_coupling_size_MHz": 3.3, "highest_NQR_line_MHz": 0.899}, "O3": {"Vzz_1e21_V_per_m2": 1.5, "asymmetry": 0.09, "isotope": "17O", "quadrupole_coupling_size_MHz": 0.928, "highest_NQR_line_MHz": 0.278}, "S": {"Vzz_1e21_V_per_m2": -4.6, "asymmetry": 0.3, "isotope": "33S", "quadrupole_coupling_size_MHz": 7.72, "highest_NQR_line_MHz": 3.92}}}, "ground_state": {"method": "r²SCAN", "program": "dft", "energy_above_hull_meV_per_atom": 84, "magnetic_order": "antiferromagnetic"}, "notes_on_the_results": {"notes": ["Where the asymmetry is near 1, Vzz's sign and axis say little.", "The remaining notes are on the crystal's structure and ground state.", "Learned potentials relaxed some other structures of this formula and put them higher, and DFT didn't calculate them, so one may still be lower.", "Without a U, the gap in r²SCAN of a compound with moments on an open d shell can be several times too narrow."]}, "run_times": {"this_property": ["r²SCAN single point with electric field gradients (30 atoms, 100 k-points, spin-polarised): 86 s on 16 vCPUs (AMD EPYC)."]}}